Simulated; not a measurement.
{"material": "Al0.75Sc0.25N with Hf on 6.25% of the cation sites and compensating vacancies on 2.08% of the cation sites, as a (0001) film at -2% biaxial strain", "series": ["Al0.75Sc0.25N with 3 Hf on cation sites and 1 cation vacancy, in a cell of 48 formula units, as a film: the strain changes", "Al0.75Sc0.25N with 3 X on cation sites and 1 cation vacancy, in a cell of 48 formula units, as a film at -2% strain: the element X changes"], "method": "Plane-wave PAW DFT in our DFT code, with static nuclei, in a neutral periodic cell of 48 formula units, Al32Sc12Hf3N48. Structures were searched with the learned potential PET-MAD, which also proposed the steps, and relaxed on r²SCAN+rVV10's forces at the k-point (¼, ¼, ¼). Values in r²SCAN, PBEsol and LDA are each relaxed again in that functional, on its own lattice, and HSE06's are single points on the r²SCAN+rVV10 structures. Energies, gaps and charges are taken on four k-points that include Γ, after a search for lower electronic states, which also tries spin in the main method, and in the others if the gap is narrow. A gap is between the last filled and the first empty level there, a defect's included. The smooth cutoff is centred at 570 eV, or 510 eV in HSE06. The film is a bulk cell with no surfaces, whose plane is held at this strain from the same composition's stress-free wurtzite phase (positive is tensile). Its height is free. The cations are in one fixed quasi-random arrangement. Coordinations are Hoppe's effective ones, with their weighted bond lengths. The dopants' and vacancies' sites aren't searched again in the reversed state, so it can differ in energy. Uniform reversal is a climbing elastic band on which the columns of atoms along c are held in step. The atoms are otherwise free. A barrier is its top over the starting state. That top wasn't tested for a second unstable direction, so a lower way may lie beside it. The polarisation is half the charge that a reversal moves along c, by Berry phases. Those phases, and the images' and the reversed state's energies, are at (¼, ¼, ¼). The steepest slope is the field along c at which the band's own path would run downhill throughout. Nothing is relaxed in a field, so it only estimates the intrinsic coercive field. Real films switch by nuclei and moving walls, at lower fields. The free path holds no atoms, and its barrier depends on the cell's size. It was searched with PET-MAD, on which its way between the saddles rests. The other methods have only the saddle that is highest in the main one.", "known_errors": ["The checks against measurements give mean differences, for r²SCAN+rVV10 unless another method is named. Our marks were set beforehand. A value's is in brackets, and changes between compositions or stresses have to be within 50% of their size, with 80% going the right way.", "The polarisation, against the remanent one of AlScN, AlBN, AlYN, AlGdN, GaScN and ZnMgO films: 7% off on 15 values (mark 10%); the changes are 37% off; 6 of 6 go the right way. This met our marks.", "The steepest slope of a uniform reversal's energy against its polarisation, in stress-free cells, against alloy films' coercive fields: 4.0 times as large on 9 values (mark 50%). This missed our marks. In clamped AlScN it's 6 times. Films switch by nuclei and moving walls.", "That slope's relative changes, against those of coercive fields: the changes are 39% off; 12 of 14 go the right way. This met our marks.", "Barriers have no measured values. Other dopants weren't checked, nor the effects of vacancies.", "VASP's r²SCAN+rVV10 differs by 1% on 6 barriers (of 228 meV per formula unit on average).", "In undoped crystals, on 24 barriers (of 409 meV per formula unit on average), the differences from the RPA are 3% for r²SCAN+rVV10, 4% for r²SCAN, 8% for PBEsol, 4% for LDA and 2% for HSE06.", "The free path is searched twice, the second time harder, and the lower sound one is kept. ", "Our DFT code warns that the Berry phases' mesh is coarse, but 2×2×4 k-points changed 7 polarisations by 0.2% at most.", "Another quasi-random arrangement of the dopants changed 12 uniform barriers by 4% on average, and 19 meV per formula unit at most."], "starting_state": {"r²SCAN+rVV10": {"a_A": 3.208, "c_A": 5.037, "c_over_a": 1.57, "mean_u": 0.3937, "least_and_most_buckling_of_a_column_A": [0.07, 0.65], "volume_per_cation_site_A3": 22.45, "by_element": {"Al": {"coordination": 4.0, "bond_A": 1.887, "bader_charge_e": 2.5}, "Sc": {"coordination": 4.0, "bond_A": 2.064, "bader_charge_e": 1.88}, "Hf": {"coordination": 4.4, "bond_A": 2.073, "bader_charge_e": 2.35}, "N": {"coordination": 3.7, "bond_A": 1.926, "bader_charge_e": -2.28}}, "mean_stress_in_the_plane_GPa": -6.7}, "gap_eV": {"r²SCAN+rVV10": 2.79, "HSE06": 3.61}}, "uniform_reversal": {"by the layered hexagonal structure": {"motion": "Each buckled layer flattens, and buckles the other way.", "barrier_meV_per_formula_unit": {"r²SCAN+rVV10": 320.1, "r²SCAN": 327.1, "PBEsol": 274.4, "LDA": 274.6, "HSE06": 317.8}, "polarisation_uC_per_cm2": {"r²SCAN+rVV10": 115.1, "r²SCAN": 115.6, "PBEsol": 113.7, "LDA": 114.5}, "steepest_slope_as_a_field_there_and_back_MV_per_cm": {"r²SCAN+rVV10": [28.0, 27.6], "r²SCAN": [28.3, 28.0], "PBEsol": [24.6, 24.4], "LDA": [25.1, 24.8]}, "reversed_state's_energy_meV_per_formula_unit": {"r²SCAN+rVV10": 9.7, "r²SCAN": 9.0, "PBEsol": 8.1, "LDA": 9.1}, "r²SCAN+rVV10": {"anions'_mean_travel_against_the_cations_A": 1.089, "effective_charge_of_an_anion_over_that_travel_e": -2.96, "images": {"charge_switched_uC_per_cm2": [0.0, 5.4, 15.0, 32.0, 56.5, 85.3, 115.8, 146.4, 174.3, 197.7, 214.3, 224.4, 230.2], "energy_meV_per_formula_unit": [0.0, 9.7, 42.6, 106.5, 199.1, 285.2, 319.6, 285.1, 202.4, 115.3, 53.7, 19.8, 9.7], "largest_force_left_eV_per_A": 0.07}}, "top": {"r²SCAN+rVV10": {"a_A": 3.208, "c_A": 4.612, "c_over_a": 1.438, "mean_u": 0.5012, "least_and_most_buckling_of_a_column_A": [-0.03, 0.04], "volume_per_cation_site_A3": 20.55, "by_element": {"Al": {"coordination": 3.3, "bond_A": 1.815, "bader_charge_e": 2.52}, "Sc": {"coordination": 4.1, "bond_A": 2.019, "bader_charge_e": 1.85}, "Hf": {"coordination": 4.4, "bond_A": 2.013, "bader_charge_e": 2.33}, "N": {"coordination": 3.2, "bond_A": 1.863, "bader_charge_e": -2.28}}, "mean_stress_in_the_plane_GPa": -33.0}, "gap_eV": {"r²SCAN+rVV10": 2.05, "HSE06": 2.8}}}}, "lowest_free_path_found": {"search": "PET-MAD relaxed 10 paths, towards 1 reversed state. The one that was kept, by its r²SCAN+rVV10 top, began as the route by the layered hexagonal structure, taken by single columns. It has 16 high summits in PET-MAD, of which r²SCAN+rVV10 refined 1.", "barrier_meV_per_formula_unit": {"r²SCAN+rVV10": 70.9, "r²SCAN": 68.3, "PBEsol": 67.5, "LDA": 70.4, "HSE06": 66.8}, "r²SCAN+rVV10": {"barrier_eV_per_cell": 3.4, "barrier_over_the_lowest_uniform_one": 0.22, "columns_at_the_top": {"under a fifth of the way": 13, "on their way": 2, "over four fifths of the way": 9}}, "top": {"r²SCAN+rVV10": {"a_A": 3.208, "c_A": 5.08, "c_over_a": 1.584, "mean_u": 0.4815, "least_and_most_buckling_of_a_column_A": [-0.67, 0.66], "volume_per_cation_site_A3": 22.64, "by_element": {"Al": {"coordination": 3.9, "bond_A": 1.877, "bader_charge_e": 2.5}, "Sc": {"coordination": 4.0, "bond_A": 2.063, "bader_charge_e": 1.88}, "Hf": {"coordination": 4.4, "bond_A": 2.073, "bader_charge_e": 2.36}, "N": {"coordination": 3.7, "bond_A": 1.918, "bader_charge_e": -2.28}}, "mean_stress_in_the_plane_GPa": -8.3}, "gap_eV": {"r²SCAN+rVV10": 2.63, "HSE06": 3.47}}}, "changes": {"from": "Al0.75Sc0.25N with Hf on 6.25% of the cation sites and compensating vacancies on 2.08% of the cation sites, as a (0001) film at 0% biaxial strain", "the barrier to uniform reversal by the layered hexagonal structure, in meV per formula unit": {"r²SCAN+rVV10": 121.5, "r²SCAN": 119.4, "PBEsol": 117.1, "LDA": 121.3, "HSE06": 119.4, "methods_agree_on_the_sign": "yes"}, "the barrier on the lowest free path found, in meV per formula unit": {"r²SCAN+rVV10": 13.6, "r²SCAN": 11.9, "PBEsol": 15.0, "LDA": 17.0, "HSE06": 12.0, "methods_agree_on_the_sign": "yes"}, "the polarisation that reverses by the layered hexagonal structure, in μC/cm²": {"r²SCAN+rVV10": 13.3, "r²SCAN": 13.0, "PBEsol": 14.4, "LDA": 15.0, "methods_agree_on_the_sign": "yes"}}, "r²SCAN+rVV10_structure_at_the_top_by_the_layered_hexagonal_structure": {"cell_A": [[9.624, 0.0, 0.0], [0.0, 11.113, 0.0], [0.0, 0.0, 9.224]], "fractional_positions": {"Al": "0.9978 0.0068 0.9764; 0.1549 0.2576 0.9699; 0.0023 0.1629 0.2314; 0.1718 0.4079 0.2321; 0.9963 0.9995 0.4697; 0.1585 0.2504 0.4728; 0.9957 0.1618 0.7145; 0.1651 0.4185 0.7087; 0.0034 0.4940 0.9808; 0.1643 0.9264 0.2231; 0.0003 0.4993 0.4640; 0.1613 0.7527 0.4779; 0.9950 0.6696 0.7206; 0.1606 0.9207 0.7217; 0.3311 0.1732 0.2212; 0.5065 0.4084 0.2449; 0.5065 0.2439 0.4704; 0.3302 0.4949 0.9702; 0.4988 0.7482 0.9643; 0.4978 0.9211 0.2248; 0.4996 0.7561 0.4865; 0.5005 0.9179 0.7228; 0.8404 0.2439 0.9848; 0.6648 0.1593 0.2211; 0.6694 0.9968 0.4728; 0.8318 0.2388 0.4645; 0.6705 0.1551 0.7256; 0.8318 0.7532 0.9586; 0.8330 0.9230 0.2308; 0.8329 0.7552 0.4887; 0.6709 0.6737 0.6981; 0.8376 0.9196 0.7165", "Sc": "0.1586 0.7521 0.9641; 0.3286 0.0067 0.9727; 0.5048 0.2552 0.9721; 0.3305 0.0016 0.4717; 0.3270 0.1768 0.7204; 0.5218 0.4196 0.6846; 0.3346 0.6648 0.2190; 0.3377 0.4959 0.4654; 0.3313 0.6657 0.7215; 0.6721 0.9892 0.9748; 0.8289 0.4076 0.2443; 0.6602 0.6621 0.2671", "Hf": "0.9936 0.6708 0.2251; 0.8427 0.4114 0.7019; 0.6737 0.5096 0.9745", "N": "0.9980 0.0011 0.2275; 0.1635 0.2463 0.2271; 0.0000 0.1614 0.4695; 0.1560 0.4120 0.4683; 0.9999 0.0016 0.7193; 0.1413 0.2599 0.7173; 0.0015 0.1669 0.9773; 0.1660 0.4193 0.9739; 0.0124 0.4924 0.2268; 0.1641 0.7655 0.2182; 0.9977 0.6663 0.4680; 0.1518 0.9122 0.4697; 0.0138 0.5114 0.7194; 0.1500 0.7585 0.7267; 0.9802 0.6552 0.9793; 0.1537 0.9252 0.9762; 0.3322 0.0077 0.2253; 0.5019 0.2437 0.2205; 0.3304 0.1819 0.4773; 0.5152 0.4052 0.4642; 0.3302 0.9929 0.7215; 0.5175 0.2434 0.7229; 0.3179 0.1835 0.9669; 0.4946 0.4278 0.9710; 0.3378 0.4828 0.2260; 0.4973 0.7625 0.2296; 0.3295 0.6805 0.4752; 0.5092 0.9173 0.4772; 0.3312 0.4879 0.7122; 0.5089 0.7554 0.7216; 0.3393 0.6589 0.9693; 0.4923 0.9065 0.9718; 0.6650 0.9967 0.2236; 0.8325 0.2305 0.2312; 0.6670 0.1584 0.4687; 0.8477 0.4039 0.4775; 0.6688 0.9932 0.7252; 0.8308 0.2320 0.7187; 0.6817 0.1651 0.9790; 0.8500 0.4041 0.9736; 0.6587 0.4932 0.1994; 0.8249 0.7641 0.2310; 0.6666 0.6788 0.4881; 0.8343 0.9192 0.4778; 0.6861 0.5177 0.7447; 0.8369 0.7551 0.7166; 0.6671 0.6872 0.9690; 0.8531 0.9100 0.9707"}}, "run_times": ["one route's r²SCAN+rVV10 relaxations and elastic bands in our DFT code, with starts and steps from PET-MAD (95 atoms): 923 s on 8 vCPUs (AMD EPYC 9755).", "a search for paths with PET-MAD, and its r²SCAN+rVV10 saddles in our DFT code, 2 runs (95 atoms): 2,228 to 4,423 s each on 16 vCPUs (Intel Xeon 6975P-C).", "r²SCAN+rVV10 single points in our DFT code, with a search for lower electronic states and Bader charges (95 atoms): 576 s on 8 vCPUs (AMD EPYC 9755).", "the phases, bands and saddle relaxed again in r²SCAN, in our DFT code, with steps from PET-MAD (95 atoms): 667 s on 8 vCPUs (AMD EPYC 9755).", "r²SCAN single points in our DFT code, with a search for lower electronic states (95 atoms): 297 s on 8 vCPUs (AMD EPYC 9755).", "the phases, bands and saddle relaxed again in PBEsol, in our DFT code, with steps from PET-MAD (95 atoms): 562 s on 8 vCPUs (AMD EPYC 9755).", "PBEsol single points in our DFT code, with a search for lower electronic states (95 atoms): 54 s on 8 vCPUs (AMD EPYC 9755).", "the phases, bands and saddle relaxed again in LDA, in our DFT code, with steps from PET-MAD (95 atoms): 480 s on 8 vCPUs (AMD EPYC 9755).", "LDA single points in our DFT code, with a search for lower electronic states (95 atoms): 52 s on 8 vCPUs (AMD EPYC 9755).", "HSE06 single points in our DFT code, with a search for lower electronic states (95 atoms): 29 s on one H100.", "r²SCAN+rVV10 single points in our DFT code, with a search for lower electronic states and Berry phases (95 atoms): 518 s on 8 vCPUs (AMD EPYC 9755).", "r²SCAN single points in our DFT code, with a search for lower electronic states and Berry phases (95 atoms): 461 s on 8 vCPUs (AMD EPYC 9755).", "PBEsol single points in our DFT code, with a search for lower electronic states and Berry phases (95 atoms): 268 s on 8 vCPUs (AMD EPYC 9755).", "LDA single points in our DFT code, with a search for lower electronic states and Berry phases (95 atoms): 138 s on 8 vCPUs (AMD EPYC 9755)."]}